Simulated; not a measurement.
{"formula": "Ba5RhIn", "space_group": "C2/c", "property": "relaxed structure and formation energy", "method": {"name": "r²SCAN", "program": "dft", "known_error": "On alloys and other crystals with few anions or none in our tests, it missed measured formation enthalpies by 0.05 eV per atom and volumes by 1.5% on average. Its competing phases and elements may have used any of our builds. Put on one zero, their energies agreed within 0.13 meV per atom in nine of ten, but about one magnetic run in fifty ended in another state."}, "notes": ["A learned potential took the relaxation's first steps, and DFT finished it. No distortion of lower symmetry was looked for, except any that an order of spins or orbitals brings, so the crystal may be unstable against one.", "The hull is built from a list of measured and predicted phases of these elements, in the same method. Most of those were relaxed by a learned potential and then loosely by DFT, which in a few left the potential's cell as it was.", "In our tests the cohesive energies of 22 transition metals missed by 0.4 eV per atom on average, and a compound carries its elements' errors in proportion.", "The states at the Fermi level are averaged over about 0.1 eV.", "A label such as Ba1 counts that element's sites, in the structure's order.", "The formation energy is relative to bcc Ba, fcc Rh and tetragonal In.", "Our list of phases has no other structure of this formula, so none was compared.", "r²SCAN can give a metal moments that are too large, or that the real one lacks, and can choose the wrong order."], "caution": "Some of these results are doubtful; see the notes after them.", "structure": {"cell": {"a": 9.674, "b": 13.447, "c": 10.798, "beta": 105.95}, "sites": [["Ba", "4e", 0, 0.1002, 0.25], ["Ba", "8f", 0.1283, 0.1908, 0.6177], ["Ba", "8f", 0.1831, 0.4299, 0.9687], ["Rh", "4a", 0, 0, 0], ["In", "4e", 0, 0.3722, 0.25]], "relaxed_in": "r²SCAN", "before_relaxation": {"source": "a calculated one from the Alexandria database", "space_group": "C2/c", "cell": {"a": 9.786, "b": 13.224, "c": 10.964, "beta": 105.66}, "sites": [["Ba", "4e", 0, 0.1019, 0.25], ["Ba", "8f", 0.1307, 0.1958, 0.6206], ["Ba", "8f", 0.187, 0.4297, 0.9718], ["Rh", "4a", 0, 0, 0], ["In", "4e", 0, 0.3772, 0.25]]}}, "values": {"formation_energy_eV_per_atom": -0.265, "energy_above_hull_meV_per_atom": 51, "cohesive_energy_eV_per_atom": 2.84, "band_gap_eV": 0.0, "states_at_fermi_level_per_eV_per_atom": 0.73, "unenhanced_sommerfeld_coefficient_mJ_per_K2_per_mol_of_atoms": 1.73, "density_g_per_cm3": 4.45, "volume_Å3_per_atom": 48.23, "magnetic_order": "antiferromagnetic", "kind_of_order_is_decided_in_this_method": true, "net_moment_μB_per_formula_unit": 0.0, "dimensions_of_bonding": 3, "is_polar": false, "nearest_neighbours_Å": {"Ba–Rh": 2.98, "Ba–In": 3.59}, "neighbours": {"Ba1": "2 Rh at 3.02 Å (127° apart) and 1 In at 3.66 Å", "Ba2": "1 Rh at 2.98 Å and 1 In at 3.59 Å (Rh–Ba–In 103°)", "Ba3": "1 Rh at 3.14 Å and 2 In at 3.67 and 3.99 Å", "Rh": "6 Ba (2 at 2.98, 2 at 3.02 and 2 at 3.14 Å) [octahedron, angles 84 to 96°]", "In": "7 Ba at 3.59 to 3.99 Å"}, "lowest_mixture_of_other_formulas": [{"formula": "Ba3Rh", "space_group": "C2/m", "share_of_atoms": 0.571, "formation_energy_eV_per_atom": -0.224, "structure_is_by_analogy": true}, {"formula": "Ba28In11", "space_group": "Imm2", "share_of_atoms": 0.328, "formation_energy_eV_per_atom": -0.395, "structure_is_by_analogy": true}, {"formula": "BaIn", "space_group": "Cmcm", "share_of_atoms": 0.101, "formation_energy_eV_per_atom": -0.579, "structure_is_from": "the Materials Project"}], "energy_above_that_mixture_meV_per_atom": 51}, "notes_on_the_results": {"notes": ["In a separate calculation of its elastic constants at 0 K, a strain lowered the structure's energy, so it came out mechanically unstable. These values are for it undistorted."]}, "run_times": {"relaxation_and_ground_state": ["The learned potential PET-MAD, first guess at the structure, which DFT may not use (14 atoms): 12 s on 4 vCPUs (Intel Xeon).", "r²SCAN single point (14 atoms, 18 k-points, spin-polarised): 34 s on 4 vCPUs (AMD EPYC).", "r²SCAN single point, 14 runs (light settings): from 9 s (14 atoms, 63 k-points) to 2.6 min (28 atoms, 32 k-points, spin-polarised) on 16 vCPUs, summing to 15 min.", "r²SCAN relaxation, 5 runs: from 27 s (14 atoms, 63 k-points, 6 steps) to 2.1 min (28 atoms, 72 k-points, spin-polarised, 4 steps) on 16 vCPUs, summing to 4.7 min.", "r²SCAN single point with band energies (28 atoms, 72 k-points, bands at 85 k-points, spin-polarised): 2.6 min on 16 vCPUs (AMD EPYC).", "Together these used 6.1 vCPU-hours."]}}